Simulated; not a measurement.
{"formula": "Lu3AlC", "space_group": "Pm-3m", "property": "relaxed structure and formation energy", "method": {"name": "r²SCAN", "program": "dft", "known_error": "On alloys and other crystals with few anions or none in our tests, it missed measured formation enthalpies by 0.05 eV per atom and volumes by 1.5% on average. Its competing phases and elements may have used any of our builds. Put on one zero, their energies agreed within 0.13 meV per atom in nine of ten, but about one magnetic run in fifty ended in another state."}, "notes": ["A learned potential took the relaxation's first steps, and DFT finished it. No distortion of lower symmetry was looked for, except any that an order of spins or orbitals brings, so the crystal may be unstable against one.", "The hull is built from a list of measured and predicted phases of these elements, in the same method. Most of those were relaxed by a learned potential and then loosely by DFT, which in a few left the potential's cell as it was.", "The states at the Fermi level are averaged over about 0.1 eV.", "The formation energy is relative to hcp Lu (ferromagnetic in r²SCAN, unlike the real metal; the moments lower that metal by about 25 meV per Lu atom), fcc Al and graphite.", "Our list of phases has no other structure of this formula, so none was compared.", "The relaxed crystal is itself among the listed phases, one from the Materials Project."], "structure": {"cell": {"a": 4.717}, "sites": [["Lu", "3c", 0, 0.5, 0.5], ["Al", "1a", 0, 0, 0], ["C", "1b", 0.5, 0.5, 0.5]], "relaxed_in": "r²SCAN", "before_relaxation": {"source": "a calculated one from the Materials Project", "space_group": "Pm-3m", "cell": {"a": 4.719}, "sites": [["Lu", "3c", 0, 0.5, 0.5], ["Al", "1a", 0, 0, 0], ["C", "1b", 0.5, 0.5, 0.5]]}}, "values": {"formation_energy_eV_per_atom": -0.576, "energy_above_hull_meV_per_atom": 0, "cohesive_energy_eV_per_atom": 5.42, "band_gap_eV": 0.0, "states_at_fermi_level_per_eV_per_atom": 0.09, "unenhanced_sommerfeld_coefficient_mJ_per_K2_per_mol_of_atoms": 0.21, "density_g_per_cm3": 8.92, "volume_Å3_per_atom": 20.99, "magnetic_order": "none", "dimensions_of_bonding": 3, "is_polar": false, "nearest_neighbours_Å": {"Lu–C": 2.36, "Lu–Al": 3.34}, "neighbours": {"Lu": "2 C at 2.36 Å (180° apart), 8 Lu at 3.34 Å and 4 Al at 3.34 Å", "Al": "12 Lu at 3.34 Å [cuboctahedron]", "C": "6 Lu at 2.36 Å [CLu₆ octahedron]"}, "lowest_mixture_of_other_formulas": [{"formula": "Lu2C", "space_group": "R-3m", "share_of_atoms": 0.6, "formation_energy_eV_per_atom": -0.482, "structure_is_from": "the Materials Project"}, {"formula": "LuAl", "space_group": "Pbcm", "share_of_atoms": 0.4, "formation_energy_eV_per_atom": -0.445, "structure_is_from": "the Materials Project"}], "energy_above_that_mixture_meV_per_atom": -109}, "notes_on_the_results": {"notes": ["No lower state came from starting with parallel spins.", "It has no gap, as the valence and conduction bands overlap, by at least 0.33 eV."]}, "run_times": {"relaxation_and_ground_state": ["The learned potential PET-MAD, first guess at the structure, which DFT may not use (5 atoms): 16 s on 4 vCPUs (AMD EPYC).", "r²SCAN single point, 5 runs (5 atoms): from 3 s (500 k-points, light settings) to 5 s (500 k-points, spin-polarised, light settings) on 4 vCPUs, summing to 21 s.", "r²SCAN relaxation (5 atoms, 500 k-points, 4 steps): 11 s on 4 vCPUs (Intel Xeon).", "r²SCAN single point with band energies, 4 runs (5 atoms, 500 k-points): from 4 s (bands at 6 k-points) to 14 s (bands at 249 k-points) on 4 vCPUs (Intel Xeon), summing to 38 s.", "Together these used 5.7 vCPU-minutes."]}}